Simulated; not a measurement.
{"formula": "CsPbFe2Br8", "space_group": "Cm", "property": "refractive index and optical absorption", "method": {"name": "r²SCAN+U+rVV10 by independent particles, moved to HSE06's gap, without excitons, local fields, phonons or spin–orbit coupling", "program": "dft", "known_error": "We have no test on magnets, and in our tests on 54 other crystals with direct gaps over 1.2 eV, it missed the refractive index measured below the gap by 3% on average."}, "notes": ["In a magnet one shift for all transitions is crude, and those within an ion's own shell, which colour many such crystals, are missing. If p, d or f levels of Pb form a band edge, spin–orbit coupling mixes them, which can brighten a weak or forbidden transition, though not one that parity forbids, and can shrink the spread between polarisations.", "The onsets share the error of HSE06's gap. In our tests on 44 magnetic insulators of 3d metals, HSE06 missed the measured gap, mostly an edge of absorption, by 0.7 eV on average, and was usually too wide.", "The remaining notes are on the crystal's structure and ground state.", "In our tests on five chlorides and bromides, the gap in r²SCAN with a U was up to 1.5 eV too narrow.", "r²SCAN+U+rVV10 can choose the wrong magnetic order, or give one to a crystal that really has none.", "With a U, an order of the d orbitals can distort a crystal far more than it really does."], "caution": "Some of these results are doubtful; see the notes after them.", "values": {"refractive_index_at_long_wavelengths": 1.93, "electronic_permittivity": 3.74, "refractive_index_at_589_nm": 2.01, "refractive_index_at_589_nm_by_polarisation": {"at 23° from c": 1.93, "at 16° from b": 2.03, "at 35° from a": 2.07}, "birefringence_at_long_wavelengths": 0.056, "birefringence_at_589_nm": 0.143, "abbe_number": null, "onset_of_direct_absorption_at_1_per_μm_eV": 1.97, "onset_above_band_gap_eV": 0.06, "onset_of_direct_absorption_at_10_per_μm_eV": 3.18, "direct_absorption_at_589_nm_per_μm": 0.39, "efficiency_of_an_ideal_solar_cell_0.5_μm_thick_by_direct_absorption_percent": 15.3}, "structure": {"cell": {"a": 10.799, "b": 7.667, "c": 10.599, "beta": 99.45}, "sites": [["Cs", "2a", 0, 0, 0], ["Pb", "2a", 0.0067, 0, 0.5261], ["Fe", "2a", 0.3921, 0, 0.7312], ["Fe", "2a", 0.5804, 0, 0.2816], ["Br", "2a", 0.2726, 0, 0.5128], ["Br", "2a", 0.3276, 0, 0.9364], ["Br", "2a", 0.6744, 0, 0.0982], ["Br", "2a", 0.7107, 0, 0.4822], ["Br", "4b", 0.0488, 0.2562, 0.7295], ["Br", "4b", 0.4496, 0.2486, 0.2791]], "relaxed_in": "r²SCAN+U+rVV10 (U = 2.5 eV on Fe)", "starting_structure": "a calculated one from the Alexandria database"}, "ground_state": {"method": "r²SCAN+U+rVV10", "program": "dft", "energy_above_hull_meV_per_atom": 74, "magnetic_order": "antiferromagnetic"}, "notes_on_the_results": {"notes": ["Every transition is moved up by 0.54 eV, which makes the least direct gap 1.90 eV, as in HSE06. That is also its band gap.", "The transition across r²SCAN+U+rVV10's least direct gap is forbidden or nearly so: its Kane energy 2|p|²/m is under 0.01 eV. No transition at that point up to 3.0 eV higher has a mean Kane energy of 1 eV.", "Some polarisation reaches 1 per μm at 1.94 eV, but from 2.10 to 2.39 eV none does, and only at 2.45 eV do they all. The first polarisation lies at 15° from c and the last at 23° from c, 27° apart. In between, the strongest absorption falls back to 0.00 per μm, at 2.28 eV.", "Up to 9 eV, the mean ε₂, smoothed by 0.1 eV, has peaks of 1.5 at 3.3 eV and 4.4 at 6.2 eV.", "Light of 589 nm lies above the direct gap, so the index there is the real part of a complex one, which we haven't tested and which can change fast with the wavelength. The mean index rises by 0.0838 from 656 to 486 nm, for an Abbe number of 12.1, which doesn't count, since the crystal absorbs at or near those wavelengths.", "Sunlight (AM1.5G) offers 16.9 mA/cm² above the band gap of 1.90 eV, of which a film 500 nm thick on a mirror, with no reflection at its front, absorbs 10.5. With only the radiative loss of a perfect absorber with that gap, a film's efficiency would be 15.3%.", "A weaker band lies below the main absorption, and the onset at 1 per μm may be either's.", "The remaining notes are on the crystal's structure and ground state.", "The crystal's relaxation began in space group C2/m with 12 atoms in the primitive cell, and didn't keep that symmetry."]}, "run_times": {"this_property": ["HSE06 single point with band energies (24 atoms, 6 k-points, bands at 6 k-points, spin-polarised): 97 s on 32 vCPUs (Intel Xeon).", "r²SCAN+U+rVV10 single point with independent-particle optics (24 atoms, 64 k-points, 277 bands, k·p interpolation between the k-points, spin-polarised): 8.9 min on 16 vCPUs (Intel Xeon).", "r²SCAN+U+rVV10 single point with independent-particle optics (24 atoms, 64 k-points, 1 k-point for the optics, 61 empty bands, spin-polarised): 8.7 min on 16 vCPUs (Intel Xeon).", "Together these used 5.6 vCPU-hours."]}}